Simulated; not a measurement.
{"formula": "Nb3Sn", "space_group": "Pm-3n", "property": "the elastic constants, and the bulk, shear and Young's moduli", "method": {"name": "small strains, starting from the crystal as relaxed in vdW-DF3-opt2", "program": "VASP 6.6.1", "run_in": "vdW-DF3-opt2", "as_run": ["VASP strained the relaxed crystal, in vdW-DF3-opt2."], "in_general": "The cell is strained slightly along each independent direction, its atoms are relaxed, and the elastic constants are read from the stresses, in the ground state's own method and magnetic order. The moduli are Hill's means for a dense polycrystal at 0 K. They say how a perfect crystal gives at first, and nothing of when it yields or breaks. Our DFT code, VASP or ABINIT gives the forces and stresses, and our own scripts fit the constants to them. Outside our DFT code they also relax the atoms, and they correct VASP's stress for its cutoff."}, "notes": ["VASP strained the relaxed crystal, in vdW-DF3-opt2."], "values": {"bulk_modulus_in_GPa": 172, "shear_modulus_in_GPa": 34, "Young's_modulus_in_GPa": 95}, "structure": {"cell": {"a": 5.283}, "sites": [["Nb", "6c", 0.25, 0, 0.5], ["Sn", "2a", 0, 0, 0]], "relaxed_in": "vdW-DF3-opt2", "starting_structure": "a measured one from the Crystallography Open Database"}, "notes_on_the_results": {"notes": ["Elastic constants in GPa (atoms relaxed under strains of about 2%): C₁₁ = 230, C₁₂ = 144, C₄₄ = 28.4.", "A polycrystal, by Hill's mean: bulk modulus 172 GPa, shear modulus 33.6 GPa, Young's modulus 94.6 GPa, Poisson's ratio 0.41."]}, "run_times": {"this_calculation": ["The learned potential PET-OMat, finite-difference Hessian to precondition DFT's relaxation, 2 runs (8 atoms): 11 to 12 s each on 4 vCPUs (Intel Xeon).", "VASP, vdW-DF3-opt2 relaxation in a fixed cell for the elastic constants, 2 runs (8 atoms, 13×13×13 k-mesh): 41 min (6 steps) and 59 min (7 steps) on 16 vCPUs.", "Together these used 27 vCPU-hours."]}}